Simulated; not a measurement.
{"series": "a molecule that takes the H off one passivated site (at H147, a dangling bond on Si, backed by two O and one Si) in a stack of SiO₂ on Si(111), by the molecule", "what_changes": "the molecule", "about": "These values are gathered from the members' own records, and the series may have further members that aren't given here. A pair of members is compared in the methods that have both. The methods disagree on it if two put it in opposite orders, each by more than any stated margin, and it's otherwise too close to tell if one is within that margin. Signs are counted likewise. A percentage is null where the mean size is within the margin. Agreement between methods doesn't show that they're right.", "quantities": [{"quantity": "the barrier from the start, in eV", "methods_and_checks": [{"for": ["HF"], "about": "Plane-wave PAW DFT, with waves that fade out about a cutoff of 510 eV and end at 561, the one k-point (¼, ¼, ¼) and 0.01 eV of Gaussian smearing. A learned potential proposed each route, and r²SCAN and HSE06 each relaxed its ends and its elastic band, unless a member's note says otherwise. The other hybrids are single points on HSE06's path, and the other functionals on r²SCAN's. Each member has its own lowest route, so the partner atoms can differ, as well as what the series changes. A route has a start and an end. Each is this route's own local minimum, with the reactants or the products side by side, and their lowest form can lie well under it. A site alone was relaxed once from the clean stack's structure, with no search for lower forms. Against 10 measured activation energies of H₂'s reaction with dangling bonds and of the H's loss, with zero-point terms, HSE06 was 0.35 eV off on average (16% of their size). That missed our marks, but beat predicting no change between like cases. The others' mean misses were: HISS 0.36 eV (17%), r²SCAN 0.39 eV (18%). At the Si and Ge of a channel, its barriers counted from H₂ in the gas were on average 0.33 eV too low (21%), and its energies to free an H atom 0.48 eV too high (18%). Some of the measured barriers count from H₂ dissolved in the oxide, which could move that first error by 0.1 eV (6%) either way. Those are all in Si, SiGe, SiC or SiO₂, and no other material's, passivant's or step's energy was checked."}, {"for": ["H₂", "H₂O"], "about": "Plane-wave PAW DFT, with waves that fade out about a cutoff of 510 eV and end at 561, the one k-point (¼, ¼, ¼) and 0.01 eV of Gaussian smearing. A learned potential proposed each route, and r²SCAN and HSE06 each relaxed its ends and its elastic band, unless a member's note says otherwise. The other hybrids are single points on HSE06's path, and the other functionals on r²SCAN's. Each member has its own lowest route, so the partner atoms can differ, as well as what the series changes. A route has a start and an end. Each is this route's own local minimum, with the reactants or the products side by side, and their lowest form can lie well under it. Against 10 measured activation energies of H₂'s reaction with dangling bonds and of the H's loss, with zero-point terms, HSE06 was 0.35 eV off on average (16% of their size). That missed our marks, but beat predicting no change between like cases. The others' mean misses were: HISS 0.36 eV (17%), r²SCAN 0.39 eV (18%). At the Si and Ge of a channel, its barriers counted from H₂ in the gas were on average 0.33 eV too low (21%), and its energies to free an H atom 0.48 eV too high (18%). Some of the measured barriers count from H₂ dissolved in the oxide, which could move that first error by 0.1 eV (6%) either way. Those are all in Si, SiGe, SiC or SiO₂, and no other material's, passivant's or step's energy was checked."}], "members": [{"member": "HF", "note": "In HSE06 the program warned that an end may lie above its minimum, which would make the barrier from it too low. In r²SCAN another route's end, with the products placed otherwise, lies 0.26 eV under this one's, so the barrier from there is that much higher.", "HSE06": 1.07, "HISS": 1.16, "r²SCAN": 0.98, "r²SCAN+rVV10": 0.98, "RPBE": 0.97}, {"member": "H₂", "HSE06": 2.04, "HISS": 2.22, "r²SCAN": 2.03, "r²SCAN+rVV10": 2.02, "RPBE": 1.92}, {"member": "H₂O", "HSE06": 1.63, "HISS": 1.77, "r²SCAN": 1.58, "r²SCAN+rVV10": 1.57, "RPBE": 1.58}], "agreement": {"margin": 0.05, "all methods": {"on_each_member's_sign": {"agree": 3, "disagree": 0}, "on_each_pair's_order": {"agree": 3, "disagree": 0}}, "HISS against HSE06": {"on_each_member's_sign": {"agree": 3, "disagree": 0}, "on_each_pair's_order": {"agree": 3, "disagree": 0}, "mean_difference": 0.137, "mean_absolute_difference_as_percent_of_the_mean_size": 8.6, "mean_absolute_difference_in_changes_between_members_as_percent_of_their_mean_size": 9.3}, "r²SCAN against HSE06": {"on_each_member's_sign": {"agree": 3, "disagree": 0}, "on_each_pair's_order": {"agree": 3, "disagree": 0}, "mean_difference": -0.05, "mean_absolute_difference_as_percent_of_the_mean_size": 3.2, "mean_absolute_difference_in_changes_between_members_as_percent_of_their_mean_size": 8.2}, "r²SCAN+rVV10 against HSE06": {"on_each_member's_sign": {"agree": 3, "disagree": 0}, "on_each_pair's_order": {"agree": 3, "disagree": 0}, "mean_difference": -0.0567, "mean_absolute_difference_as_percent_of_the_mean_size": 3.6, "mean_absolute_difference_in_changes_between_members_as_percent_of_their_mean_size": 7.2}, "RPBE against HSE06": {"on_each_member's_sign": {"agree": 3, "disagree": 0}, "on_each_pair's_order": {"agree": 3, "disagree": 0}, "mean_difference": -0.09, "mean_absolute_difference_as_percent_of_the_mean_size": 5.7, "mean_absolute_difference_in_changes_between_members_as_percent_of_their_mean_size": 7.2}}}, {"quantity": "the reverse barrier, in eV", "methods_and_checks": [{"for": ["HF"], "about": "Plane-wave PAW DFT, with waves that fade out about a cutoff of 510 eV and end at 561, the one k-point (¼, ¼, ¼) and 0.01 eV of Gaussian smearing. A learned potential proposed each route, and r²SCAN and HSE06 each relaxed its ends and its elastic band, unless a member's note says otherwise. The other hybrids are single points on HSE06's path, and the other functionals on r²SCAN's. Each member has its own lowest route, so the partner atoms can differ, as well as what the series changes. A route has a start and an end. Each is this route's own local minimum, with the reactants or the products side by side, and their lowest form can lie well under it. A site alone was relaxed once from the clean stack's structure, with no search for lower forms. Against 10 measured activation energies of H₂'s reaction with dangling bonds and of the H's loss, with zero-point terms, HSE06 was 0.35 eV off on average (16% of their size). That missed our marks, but beat predicting no change between like cases. The others' mean misses were: HISS 0.36 eV (17%), r²SCAN 0.39 eV (18%). At the Si and Ge of a channel, its barriers counted from H₂ in the gas were on average 0.33 eV too low (21%), and its energies to free an H atom 0.48 eV too high (18%). Some of the measured barriers count from H₂ dissolved in the oxide, which could move that first error by 0.1 eV (6%) either way. Those are all in Si, SiGe, SiC or SiO₂, and no other material's, passivant's or step's energy was checked."}, {"for": ["H₂", "H₂O"], "about": "Plane-wave PAW DFT, with waves that fade out about a cutoff of 510 eV and end at 561, the one k-point (¼, ¼, ¼) and 0.01 eV of Gaussian smearing. A learned potential proposed each route, and r²SCAN and HSE06 each relaxed its ends and its elastic band, unless a member's note says otherwise. The other hybrids are single points on HSE06's path, and the other functionals on r²SCAN's. Each member has its own lowest route, so the partner atoms can differ, as well as what the series changes. A route has a start and an end. Each is this route's own local minimum, with the reactants or the products side by side, and their lowest form can lie well under it. Against 10 measured activation energies of H₂'s reaction with dangling bonds and of the H's loss, with zero-point terms, HSE06 was 0.35 eV off on average (16% of their size). That missed our marks, but beat predicting no change between like cases. The others' mean misses were: HISS 0.36 eV (17%), r²SCAN 0.39 eV (18%). At the Si and Ge of a channel, its barriers counted from H₂ in the gas were on average 0.33 eV too low (21%), and its energies to free an H atom 0.48 eV too high (18%). Some of the measured barriers count from H₂ dissolved in the oxide, which could move that first error by 0.1 eV (6%) either way. Those are all in Si, SiGe, SiC or SiO₂, and no other material's, passivant's or step's energy was checked."}], "members": [{"member": "HF", "note": "In HSE06 the program warned that an end may lie above its minimum, which would make the barrier from it too low. In r²SCAN another route's end, with the products placed otherwise, lies 0.26 eV under this one's, so the barrier from there is that much higher.", "HSE06": 1.93, "HISS": 2.1, "r²SCAN": 1.97, "r²SCAN+rVV10": 1.96, "RPBE": 1.75}, {"member": "H₂", "HSE06": 2.04, "HISS": 2.23, "r²SCAN": 2.03, "r²SCAN+rVV10": 2.02, "RPBE": 1.92}, {"member": "H₂O", "HSE06": 2.09, "HISS": 2.29, "r²SCAN": 2.15, "r²SCAN+rVV10": 2.14, "RPBE": 1.95}], "agreement": {"margin": 0.05, "all methods": {"on_each_member's_sign": {"agree": 3, "disagree": 0}, "on_each_pair's_order": {"agree": 2, "disagree": 0, "too_close_to_tell": 1}}, "HISS against HSE06": {"on_each_member's_sign": {"agree": 3, "disagree": 0}, "on_each_pair's_order": {"agree": 2, "disagree": 0, "too_close_to_tell": 1}, "mean_difference": 0.187, "mean_absolute_difference_as_percent_of_the_mean_size": 9.2, "mean_absolute_difference_in_changes_between_members_as_percent_of_their_mean_size": 18.8}, "r²SCAN against HSE06": {"on_each_member's_sign": {"agree": 3, "disagree": 0}, "on_each_pair's_order": {"agree": 2, "disagree": 0, "too_close_to_tell": 1}, "mean_difference": 0.03, "mean_absolute_difference_as_percent_of_the_mean_size": 1.8, "mean_absolute_difference_in_changes_between_members_as_percent_of_their_mean_size": 43.8}, "r²SCAN+rVV10 against HSE06": {"on_each_member's_sign": {"agree": 3, "disagree": 0}, "on_each_pair's_order": {"agree": 2, "disagree": 0, "too_close_to_tell": 1}, "mean_difference": 0.02, "mean_absolute_difference_as_percent_of_the_mean_size": 1.7, "mean_absolute_difference_in_changes_between_members_as_percent_of_their_mean_size": 43.8}, "RPBE against HSE06": {"on_each_member's_sign": {"agree": 3, "disagree": 0}, "on_each_pair's_order": {"agree": 2, "disagree": 0, "too_close_to_tell": 1}, "mean_difference": -0.147, "mean_absolute_difference_as_percent_of_the_mean_size": 7.3, "mean_absolute_difference_in_changes_between_members_as_percent_of_their_mean_size": 37.5}}}, {"quantity": "the reaction energy, in eV", "methods_and_checks": [{"for": ["HF"], "about": "Plane-wave PAW DFT, with waves that fade out about a cutoff of 510 eV and end at 561, the one k-point (¼, ¼, ¼) and 0.01 eV of Gaussian smearing. A learned potential proposed each route, and r²SCAN and HSE06 each relaxed its ends and its elastic band, unless a member's note says otherwise. The other hybrids are single points on HSE06's path, and the other functionals on r²SCAN's. Each member has its own lowest route, so the partner atoms can differ, as well as what the series changes. A route has a start and an end. Each is this route's own local minimum, with the reactants or the products side by side, and their lowest form can lie well under it. A site alone was relaxed once from the clean stack's structure, with no search for lower forms. Against 10 measured activation energies of H₂'s reaction with dangling bonds and of the H's loss, with zero-point terms, HSE06 was 0.35 eV off on average (16% of their size). That missed our marks, but beat predicting no change between like cases. The others' mean misses were: HISS 0.36 eV (17%), r²SCAN 0.39 eV (18%). At the Si and Ge of a channel, its barriers counted from H₂ in the gas were on average 0.33 eV too low (21%), and its energies to free an H atom 0.48 eV too high (18%). Some of the measured barriers count from H₂ dissolved in the oxide, which could move that first error by 0.1 eV (6%) either way. Those are all in Si, SiGe, SiC or SiO₂, and no other material's, passivant's or step's energy was checked."}, {"for": ["H₂", "H₂O"], "about": "Plane-wave PAW DFT, with waves that fade out about a cutoff of 510 eV and end at 561, the one k-point (¼, ¼, ¼) and 0.01 eV of Gaussian smearing. A learned potential proposed each route, and r²SCAN and HSE06 each relaxed its ends and its elastic band, unless a member's note says otherwise. The other hybrids are single points on HSE06's path, and the other functionals on r²SCAN's. Each member has its own lowest route, so the partner atoms can differ, as well as what the series changes. A route has a start and an end. Each is this route's own local minimum, with the reactants or the products side by side, and their lowest form can lie well under it. Against 10 measured activation energies of H₂'s reaction with dangling bonds and of the H's loss, with zero-point terms, HSE06 was 0.35 eV off on average (16% of their size). That missed our marks, but beat predicting no change between like cases. The others' mean misses were: HISS 0.36 eV (17%), r²SCAN 0.39 eV (18%). At the Si and Ge of a channel, its barriers counted from H₂ in the gas were on average 0.33 eV too low (21%), and its energies to free an H atom 0.48 eV too high (18%). Some of the measured barriers count from H₂ dissolved in the oxide, which could move that first error by 0.1 eV (6%) either way. Those are all in Si, SiGe, SiC or SiO₂, and no other material's, passivant's or step's energy was checked."}], "members": [{"member": "HF", "note": "In HSE06 the program warned that an end may lie above its minimum, which would make the barrier from it too low. In r²SCAN another route's end, with the products placed otherwise, lies 0.26 eV under this one's, so the barrier from there is that much higher.", "HSE06": -0.86, "HISS": -0.93, "r²SCAN": -0.99, "r²SCAN+rVV10": -0.98, "RPBE": -0.78}, {"member": "H₂", "HSE06": 0.0, "HISS": 0.0, "r²SCAN": 0.0, "r²SCAN+rVV10": 0.0, "RPBE": 0.0}, {"member": "H₂O", "HSE06": -0.46, "HISS": -0.53, "r²SCAN": -0.57, "r²SCAN+rVV10": -0.57, "RPBE": -0.37}], "agreement": {"margin": 0.05, "all methods": {"on_each_member's_sign": {"agree": 2, "disagree": 0, "too_close_to_tell": 1}, "on_each_pair's_order": {"agree": 3, "disagree": 0}}, "HISS against HSE06": {"on_each_member's_sign": {"agree": 2, "disagree": 0, "too_close_to_tell": 1}, "on_each_pair's_order": {"agree": 3, "disagree": 0}, "mean_difference": -0.0467, "mean_absolute_difference_as_percent_of_the_mean_size": 10.6, "mean_absolute_difference_in_changes_between_members_as_percent_of_their_mean_size": 8.1}, "r²SCAN against HSE06": {"on_each_member's_sign": {"agree": 2, "disagree": 0, "too_close_to_tell": 1}, "on_each_pair's_order": {"agree": 3, "disagree": 0}, "mean_difference": -0.08, "mean_absolute_difference_as_percent_of_the_mean_size": 18.2, "mean_absolute_difference_in_changes_between_members_as_percent_of_their_mean_size": 15.1}, "r²SCAN+rVV10 against HSE06": {"on_each_member's_sign": {"agree": 2, "disagree": 0, "too_close_to_tell": 1}, "on_each_pair's_order": {"agree": 3, "disagree": 0}, "mean_difference": -0.0767, "mean_absolute_difference_as_percent_of_the_mean_size": 17.4, "mean_absolute_difference_in_changes_between_members_as_percent_of_their_mean_size": 14.0}, "RPBE against HSE06": {"on_each_member's_sign": {"agree": 2, "disagree": 0, "too_close_to_tell": 1}, "on_each_pair's_order": {"agree": 3, "disagree": 0}, "mean_difference": 0.0567, "mean_absolute_difference_as_percent_of_the_mean_size": 12.9, "mean_absolute_difference_in_changes_between_members_as_percent_of_their_mean_size": 10.5}}}, {"quantity": "the top's height over the separated reactants, with the site neutral, any molecule in the gas and any carrier at the band edge of Si, in eV", "methods_and_checks": [{"for": ["HF"], "about": "Plane-wave PAW DFT, with waves that fade out about a cutoff of 510 eV and end at 561, the one k-point (¼, ¼, ¼) and 0.01 eV of Gaussian smearing. A learned potential proposed each route, and r²SCAN and HSE06 each relaxed its ends and its elastic band, unless a member's note says otherwise. The other hybrids are single points on HSE06's path, and the other functionals on r²SCAN's. Each member has its own lowest route, so the partner atoms can differ, as well as what the series changes. A route has a start and an end. Each is this route's own local minimum, with the reactants or the products side by side, and their lowest form can lie well under it. A site alone was relaxed once from the clean stack's structure, with no search for lower forms. Against 10 measured activation energies of H₂'s reaction with dangling bonds and of the H's loss, with zero-point terms, HSE06 was 0.35 eV off on average (16% of their size). That missed our marks, but beat predicting no change between like cases. The others' mean misses were: HISS 0.36 eV (17%), r²SCAN 0.39 eV (18%). At the Si and Ge of a channel, its barriers counted from H₂ in the gas were on average 0.33 eV too low (21%), and its energies to free an H atom 0.48 eV too high (18%). Some of the measured barriers count from H₂ dissolved in the oxide, which could move that first error by 0.1 eV (6%) either way. Those are all in Si, SiGe, SiC or SiO₂, and no other material's, passivant's or step's energy was checked."}, {"for": ["H₂", "H₂O"], "about": "Plane-wave PAW DFT, with waves that fade out about a cutoff of 510 eV and end at 561, the one k-point (¼, ¼, ¼) and 0.01 eV of Gaussian smearing. A learned potential proposed each route, and r²SCAN and HSE06 each relaxed its ends and its elastic band, unless a member's note says otherwise. The other hybrids are single points on HSE06's path, and the other functionals on r²SCAN's. Each member has its own lowest route, so the partner atoms can differ, as well as what the series changes. A route has a start and an end. Each is this route's own local minimum, with the reactants or the products side by side, and their lowest form can lie well under it. Against 10 measured activation energies of H₂'s reaction with dangling bonds and of the H's loss, with zero-point terms, HSE06 was 0.35 eV off on average (16% of their size). That missed our marks, but beat predicting no change between like cases. The others' mean misses were: HISS 0.36 eV (17%), r²SCAN 0.39 eV (18%). At the Si and Ge of a channel, its barriers counted from H₂ in the gas were on average 0.33 eV too low (21%), and its energies to free an H atom 0.48 eV too high (18%). Some of the measured barriers count from H₂ dissolved in the oxide, which could move that first error by 0.1 eV (6%) either way. Those are all in Si, SiGe, SiC or SiO₂, and no other material's, passivant's or step's energy was checked."}], "members": [{"member": "HF", "note": "In HSE06 the program warned that an end may lie above its minimum, which would make the barrier from it too low. In r²SCAN another route's end, with the products placed otherwise, lies 0.26 eV under this one's, so the barrier from there is that much higher.", "HSE06": 1.11, "HISS": 1.19, "r²SCAN": 0.86, "r²SCAN+rVV10": 0.7, "RPBE": 1.29}, {"member": "H₂", "HSE06": 2.23, "HISS": 2.38, "r²SCAN": 2.17, "r²SCAN+rVV10": 2.06, "RPBE": 2.32}, {"member": "H₂O", "HSE06": 1.68, "HISS": 1.78, "r²SCAN": 1.44, "r²SCAN+rVV10": 1.23, "RPBE": 2.01}], "agreement": {"margin": 0.05, "all methods": {"on_each_member's_sign": {"agree": 3, "disagree": 0}, "on_each_pair's_order": {"agree": 3, "disagree": 0}}, "HISS against HSE06": {"on_each_member's_sign": {"agree": 3, "disagree": 0}, "on_each_pair's_order": {"agree": 3, "disagree": 0}, "mean_difference": 0.11, "mean_absolute_difference_as_percent_of_the_mean_size": 6.6, "mean_absolute_difference_in_changes_between_members_as_percent_of_their_mean_size": 6.3}, "r²SCAN against HSE06": {"on_each_member's_sign": {"agree": 3, "disagree": 0}, "on_each_pair's_order": {"agree": 3, "disagree": 0}, "mean_difference": -0.183, "mean_absolute_difference_as_percent_of_the_mean_size": 11.0, "mean_absolute_difference_in_changes_between_members_as_percent_of_their_mean_size": 17.0}, "r²SCAN+rVV10 against HSE06": {"on_each_member's_sign": {"agree": 3, "disagree": 0}, "on_each_pair's_order": {"agree": 3, "disagree": 0}, "mean_difference": -0.343, "mean_absolute_difference_as_percent_of_the_mean_size": 20.5, "mean_absolute_difference_in_changes_between_members_as_percent_of_their_mean_size": 25.0}, "RPBE against HSE06": {"on_each_member's_sign": {"agree": 3, "disagree": 0}, "on_each_pair's_order": {"agree": 3, "disagree": 0}, "mean_difference": 0.2, "mean_absolute_difference_as_percent_of_the_mean_size": 12.0, "mean_absolute_difference_in_changes_between_members_as_percent_of_their_mean_size": 21.4}}}]}